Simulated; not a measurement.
{"formula": "MgPtGe", "space_group": "Pnma", "property": "Bader charges", "method": {"name": "r²SCAN, with Bader's analysis of the density", "program": "our DFT code", "known_error": "In our tests on over 100 crystals, our DFT code's and VASP's mean charges of an element differed by 0.01 e in the median, and by about 0.3 e at most, in perchlorates, where our DFT code's match a calculation with all the electrons."}, "notes": ["A Bader charge is not an oxidation state: in a salt it's usually smaller, and in an alloy it also counts how the atoms share the space.", "Our own script averages the atoms' charges, and gives any maximum of the density on a bond between two like atoms of a non-metal or metalloid to those atoms.", "Electrons between the atoms, as in an electride, count as an atom's unless the density has a maximum there.", "The values leave out spin–orbit coupling."], "structure": {"cell": {"a": 6.463, "b": 4.034, "c": 7.826}, "sites": [["Mg", "4c", 0.0306, 0.25, 0.1691], ["Pt", "4c", 0.2809, 0.25, 0.8639], ["Ge", "4c", 0.1662, 0.25, 0.5577]], "relaxed_in": "r²SCAN", "starting_structure": "a calculated one from the Alexandria database"}, "values": {"mean_charges_e": {"Mg": 1.63, "Pt": -1.77, "Ge": 0.14}, "mean_basin_volumes_Å3": {"Mg": 6.0, "Pt": 27.8, "Ge": 17.3}}, "ground_state": {"method": "r²SCAN", "program": "our DFT code", "energy_above_hull_meV_per_atom": 0, "magnetic_order": "none"}, "run_times": {"this_property": ["Our DFT code, r²SCAN single point with Bader charges (12 atoms, 450 k-points): 13 s on 16 vCPUs (Intel Xeon)."]}}